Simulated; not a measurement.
{"formula": "RbK3Zn4Br12", "space_group": "R32", "property": "relaxed structure and formation energy", "method": {"name": "r²SCAN+rVV10", "program": "dft"}, "notes": ["A learned potential took the relaxation's first steps, and DFT finished it. No distortion of lower symmetry was looked for, except any that an order of spins or orbitals brings, so the crystal may be unstable against one.", "The hull is built from a list of measured and predicted phases of these elements, in the same method. Most of those were relaxed by a learned potential and then loosely by DFT, which in a few left the potential's cell as it was.", "A label such as Zn1 counts that element's sites, in the structure's order.", "The formation energy is relative to bcc Rb, bcc K, hcp Zn and solid Br₂.", "Our list of phases has no other structure of this formula, so none was compared.", "The gap of a halide in r²SCAN+rVV10 is typically 25 to 35% too narrow, by our tests."], "values": {"formation_energy_eV_per_atom": -1.301, "energy_above_hull_meV_per_atom": 126, "cohesive_energy_eV_per_atom": 2.71, "band_gap_eV": 4.24, "gap_is_direct": false, "least_direct_gap_eV": 4.29, "density_g_per_cm3": 2.92, "volume_Å3_per_atom": 40.5, "magnetic_order": "none", "dimensions_of_bonding": 3, "is_polar": false, "nearest_neighbours_Å": {"Zn–Br": 2.31, "K–Br": 3.19, "Rb–Br": 3.54}, "neighbours": {"Rb": "6 Br at 3.54 Å [distorted RbBr₆ trigonal prism]", "K": "6 Br (2 at 3.19, 2 at 3.20 and 2 at 3.26 Å) [KBr₆ octahedron, angles 70 to 113°]", "Zn1 and Zn2": "3 Br at 2.31 to 2.32 Å [ZnBr₃ trigonal plane]", "Br1 and Br2": "1 Zn at 2.31 Å and 2 K at 3.20 to 3.26 Å", "Br3": "1 Zn at 2.32 Å, 1 K at 3.19 Å and 1 Rb at 3.54 Å"}, "lowest_mixture_of_other_formulas": [{"formula": "K2ZnBr4", "space_group": "P2_1", "share_of_atoms": 0.525, "formation_energy_eV_per_atom": -1.598, "structure_is_from": "the Materials Project"}, {"formula": "ZnBr2", "space_group": "I4_1/acd", "share_of_atoms": 0.3, "formation_energy_eV_per_atom": -1.011, "structure_is_from": "the Materials Project"}, {"formula": "Rb2ZnBr4", "space_group": "P2_1/m", "share_of_atoms": 0.175, "formation_energy_eV_per_atom": -1.627, "structure_is_by_analogy": true}], "energy_above_that_mixture_meV_per_atom": 126}, "structure": {"cell": {"a": 15.412, "c": 11.812}, "sites": [["Rb", "3a", 0, 0, 0], ["K", "9d", 0.5353, 0, 0], ["Zn", "3b", 0, 0, 0.5], ["Zn", "9e", 0.4584, 0, 0.5], ["Br", "9e", 0.6085, 0, 0.5], ["Br", "9e", 0.8503, 0, 0.5], ["Br", "18f", 0.0222, 0.2019, 0.1644]], "relaxed_in": "r²SCAN+rVV10", "before_relaxation": {"source": "a calculated one from the Alexandria database", "space_group": "R32", "cell": {"a": 15.49, "c": 12.944}, "sites": [["Rb", "3a", 0, 0, 0], ["K", "9d", 0.536, 0, 0], ["Zn", "3b", 0, 0, 0.5], ["Zn", "9e", 0.4549, 0, 0.5], ["Br", "9e", 0.6068, 0, 0.5], ["Br", "9e", 0.849, 0, 0.5], ["Br", "18f", 0.0262, 0.2049, 0.161]]}}, "notes_on_the_results": {"notes": ["No moments survive from a start with parallel spins.", "The band gap is indirect, from a point near k = (0.95, 0, 0.02) to Γ. The least direct gap lies at Γ. Here k is in the reciprocal axes of the conventional cell."], "on_the_method": {"known_error": "On compounds with a large volume per atom in our tests, it missed measured formation enthalpies by 0.06 eV per atom and volumes by 1.7% on average. Its competing phases and elements may have used any of our builds. Put on one zero, their energies agreed within 0.13 meV per atom in nine of ten, but about one magnetic run in fifty ended in another state."}}, "run_times": {"relaxation_and_ground_state": ["The learned potential PET-MAD, first guess at the structure, which DFT may not use (20 atoms): 13 s on 4 vCPUs (AMD EPYC).", "r²SCAN+rVV10 single point (20 atoms, 3×3×3 k-mesh, spin-polarised): 19 s on 16 vCPUs (Intel Xeon).", "r²SCAN+rVV10 relaxation, 2 runs (20 atoms): 17 s (3×3×3 k-mesh, 7 steps) and 19 s (4×4×4 k-mesh, 2 steps) on 16 vCPUs (Intel Xeon).", "r²SCAN+rVV10 single point with band energies, 2 runs (20 atoms, 3×3×3 k-mesh): 7 s (bands at 10 k-points) and 24 s (bands at 23 k-points) on 16 vCPUs.", "Together these used 24 vCPU-minutes."]}}